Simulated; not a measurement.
{"formula": "Ta6Mo5Ir", "space_group": "Immm", "property": "orbital make-up of the electronic states", "method": {"name": "r²SCAN, with Löwdin's projections of the states", "program": "our DFT code", "known_error": "In our tests on 61 crystals, our DFT code and VASP agreed within 0.05 eV on a centre and 1 point on a share nine times in ten, but another choice of orbitals often changes a share by 10 to 60% of itself, and typically moves a centre by 0.1 eV, or by 0.3 for an early metal's d and 0.7 for a metal's p."}, "notes": ["Our DFT code projects the states on free atoms' orbitals, made orthogonal by Löwdin's method, and our own script averages over energy, so counts and shares are approximate.", "A shell's centre is the mean energy of the middle 80% of its filled states, over all its element's atoms, and its marks are the means around their 10% and 90% points. Its count includes its share of the bonds, so a formally empty shell has one too.", "Energies are from the Fermi level, and states are counted down to −12 eV, or −17 for Ta 5d and Mo 4d. A shell may have gaps between its marks, so its centre is a mean and needn't be a level. Weight in a distant band can pull a mark far out, and the centre too.", "Densities of states are of both spins, and are converged to about 5%, except beside narrow peaks and in dips. Those at the Fermi level are averaged over about 0.1 eV, so beside a steep edge they take in its tail.", "The rest of the states lies in shells that aren't named, such as most elements' outer s, or in no orbital, as between the atoms. Most metals' empty p shells aren't projected on, so their neighbours' counts and shares take in part of that weight.", "These states are calculated without spin–orbit coupling, which would split Ir 5d and Ta 5d."], "structure": {"cell": {"a": 4.539, "b": 6.407, "c": 13.626}, "sites": [["Ta", "4g", 0, 0.2472, 0], ["Ta", "8l", 0, 0.2515, 0.3326], ["Mo", "2b", 0, 0.5, 0.5], ["Mo", "4i", 0, 0, 0.1668], ["Mo", "4j", 0.5, 0, 0.3357], ["Ir", "2c", 0.5, 0.5, 0]], "relaxed_in": "r²SCAN", "starting_structure": "a calculated one from the Alexandria database"}, "values": {"filled_shells": {"Ta 5d": {"electrons_per_atom": 3.9, "centre_eV": -2.42, "lower_mark_eV": -4.6, "upper_mark_eV": -0.8}, "Mo 4d": {"electrons_per_atom": 5.4, "centre_eV": -2.15, "lower_mark_eV": -4.3, "upper_mark_eV": -0.6}, "Ir 5d": {"electrons_per_atom": 7.8, "centre_eV": -3.79, "lower_mark_eV": -5.0, "upper_mark_eV": -1.7}}, "states_at_the_fermi_level_per_eV_per_atom": 0.5, "mean_states_per_eV_per_atom_in_ranges_from_the_fermi_level": {"−1.5 to 0 eV": 1.08, "−0.3 to 0 eV": 0.55, "0 to 0.3 eV": 0.46, "0 to 1.5 eV": 0.48}, "shares_at_the_fermi_level_percent": {"Mo 4d": 49, "Ta 5d": 28, "Ir 5d": 5, "the rest": 18}, "states_at_the_fermi_level_per_eV_per_atom_of_its_element": {"Ta 5d": 0.28, "Mo 4d": 0.58, "Ir 5d": 0.32}}, "ground_state": {"method": "r²SCAN", "program": "our DFT code", "energy_above_hull_meV_per_atom": 0, "magnetic_order": "none"}, "notes_on_the_results": {"notes": ["Within 1.5 eV of the Fermi level the density of states, per eV and atom and averaged over about 0.1 eV, is highest (1.52) at −1.15 eV. Within 1.5 eV of the Fermi level it is lowest (0.32) at +0.50 eV."]}, "run_times": {"this_property": ["Our DFT code, r²SCAN single point with density of states (12 atoms, 8×8×8 k-mesh, 15×15×15 k-mesh for the density of states): 44 s on 16 vCPUs (AMD EPYC)."]}}